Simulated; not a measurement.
{"formula": "YAg2GaS4", "space_group": "P1", "property": "point defect", "of": {"defect": "Mn on Ga's site", "site": ["Ga", "1a", 0.9695, 0.5799, 0.5732]}, "method": {"name": "r²SCAN supercell at one k-point, searched from several starting structures in PBEsol, corrected for its size, and set against HSE06's band edges", "program": "VASP 6.6.1, with our DFT code for the band edges and the permittivity, and pydefect 0.10.1 for the correction", "known_error": "Twenty-nine levels of Ti to Cu, nearly all in tetrahedral semiconductors, were 0.2 eV from measured ones on average, but both in gaps of over 3.5 eV were 0.8 too high; formation energies were 0.5 eV off for Schottky and Frenkel pairs, nearly all in halides, and a like calculation of neutral oxygen vacancies was 0.8 eV off."}, "notes": ["Only the nearest neighbours are listed, so longer bonds may be left out.", "The remaining notes are on the crystal's structure and ground state.", "r²SCAN puts Cu's and Ag's filled d levels too high, so such a compound's gap is typically 0.6 to 1.1 eV too narrow, and can close."], "caution": "Some of these results are doubtful; see the notes after them.", "structure": {"cell": {"a": 7.535, "b": 7.786, "c": 7.801, "alpha": 103.25, "beta": 109.99, "gamma": 112.96}, "sites": [["Ag", "1a", 0, 0, 0], ["Ag", "1a", 0.2212, 0.9388, 0.4368], ["Ag", "1a", 0.4782, 0.1818, 0.1636], ["Ag", "1a", 0.7244, 0.4127, 0.9578], ["Y", "1a", 0.3793, 0.5927, 0.9736], ["Y", "1a", 0.8565, 0.0787, 0.4417], ["Ga", "1a", 0.4332, 0.5495, 0.5205], ["Ga", "1a", 0.9695, 0.5799, 0.5732], ["S", "1a", 0.2873, 0.372, 0.1832], ["S", "1a", 0.3479, 0.3088, 0.6533], ["S", "1a", 0.3521, 0.7784, 0.6914], ["S", "1a", 0.4241, 0.8868, 0.2559], ["S", "1a", 0.812, 0.7776, 0.6268], ["S", "1a", 0.8255, 0.7899, 0.1558], ["S", "1a", 0.8793, 0.3556, 0.2738], ["S", "1a", 0.929, 0.3911, 0.7578]], "relaxed_in": "r²SCAN", "starting_structure": "a calculated one from the Alexandria database"}, "values": {"stable_charges": null, "transition_levels": null, "formation_energy_with_fermi_level_at_valence_band_top_eV": null, "formation_energy_with_fermi_level_in_mid_gap_eV": null}, "ground_state": {"method": "r²SCAN", "program": "our DFT code", "energy_above_hull_meV_per_atom": 92, "magnetic_order": "none"}, "notes_on_the_results": {"notes": ["Charges from +4 to −4 were calculated, in a supercell of 64 atoms whose images lie 12.2 Å apart. There, at one mean-value k-point, away from Γ, VASP relaxed 53 defect structures with PBEsol, and then, with r²SCAN, the best at each charge that the defect held. A relaxation stops, often at its first step in the second functional, once it is predicted to gain under 4 meV more in the first or 8 meV in the second, and that gain is counted. One that runs out of steps may have up to 50 meV left. The size correction (after Kumagai and Oba) uses a static permittivity of 10.6 to 13.5 by axis. Of two sites it is on the one that is lowest at a charge of +4, by 0.28 eV in PBEsol. Its other charges were started only there, and on another site its levels may differ.", "The band edges are HSE06's, by our DFT code, 1.8 eV apart. Aligned by the mean electrostatic potential, HSE06's valence-band top lies 0.44 eV below r²SCAN's, and its conduction-band bottom 0.18 eV above r²SCAN's, whose gap is 1.14 eV with the supercell's settings. Unless it is said below, a deep level stays put while those edges move, so its depth changes by that edge's shift.", "The defect's levels aren't settled, since at a charge of −3 and −4 the whole cell rearranged. Started from the same rearrangement, the perfect supercell gains nothing that matters in PBEsol, so the rearrangement is the defect's own, and reaches too far for this cell.", "The study goes on without counting those runs of the defect, so none of the numbers below is settled. That leaves no calculated state at a charge of −4, though one there may be stable. It may lie far lower, so any formation energy below may be far too high, and any charge beyond those that were calculated is a guess. As the Fermi level rises through the gap, the defect's charge goes from +1 to −1. (+1/−1) lies 0.22 eV above the valence-band top and 1.54 eV below the conduction-band bottom. It takes more than one electron at once, but there the charge 0 lies 0.01 eV higher, so near that a negative U isn't shown. At a charge of +1 the hole has a wide orbital made of the band's own states, so that hole's energy is counted from the valence-band top, and moves with it from r²SCAN to HSE06.", "At a charge of +1, with three unpaired electrons and 79% of the atoms' spin on one Mn, it has 4 S at 2.29 to 2.42 Å, where Ga had 4 S at 2.26 to 2.37 Å. At a charge of −1, with five unpaired electrons and 95% of the atoms' spin on one Mn, it has 4 S at 2.39 to 2.50 Å, where Ga had 4 S at 2.26 to 2.37 Å.", "Formation energy, not settled: −0.28 eV with the Fermi level in mid-gap (0.16 eV at the valence-band top and −1.16 eV at the conduction-band bottom), under the conditions of growth that favour the defect most, with chemical potentials, counted from the elements at 0 K, of −2.10 eV for Mn and −2.14 eV for Ga, in equilibrium with solid AgGaS₂ from the Materials Project, solid Ag₂S from the Materials Project, solid MnS from the Materials Project and solid AgMn₂S₄ (structure by analogy). Where the energy is below zero, the defect would form until it had moved the Fermi level. These energies put the crystal 92 meV per atom above its competing phases of other formulas, so it is taken as level with them, which narrows the chemical potentials' range or fixes them.", "At a charge of +1 the defect can capture an electron from the conduction-band bottom, which frees 1.53 eV. Its luminescence isn't settled, since its levels aren't, so these numbers are only for information. The atoms then move, by 4.8 amu^½ Å in mass-weighted distance, and give 0.23 eV to phonons, so the emission peaks at 1.30 eV. Of that relaxation, 0.10 eV is the correction for the cell's size, mostly for the ions' polarisation beyond it. The motion and its forces are only those within the cell. By the forces that set off that motion, the phonons' mean energy is 24 meV, and so the Huang–Rhys factor is 9.4. That makes the band 0.18 eV wide at half its height in the cold, and 0.27 eV at 300 K. The two states' parabolas cross 1.8 eV up, which is the classical barrier to capture without light. Any error in HSE06's gap passes into these energies. This capture is at the level (+1/0), 0.23 eV above the valence-band top and 1.53 eV below the conduction-band bottom. That isn't among the levels above, since the state at a charge of 0 misses being stable by 0.01 eV where it comes nearest. In that state, with four unpaired electrons and 86% of the atoms' spin on one Mn, it has 4 S at 2.38 to 2.50 Å, where Ga had 4 S at 2.26 to 2.37 Å.", "At a charge of −3 and −4 at least one starting structure didn't settle, or rearranged the whole cell, and is left out. Where Mn has a partly filled d or f shell, its levels are less sure, since r²SCAN misplaces such a shell. At a charge of +2 a state with four unpaired electrons lay lowest in PBEsol, but had some of its charge in a band. So the one that was kept, with no unpaired electrons, may be an excited state, and that charge more stable than it seems. At a charge of +3 a state with three unpaired electrons lay lowest in PBEsol, but had some of its charge in a band. So the one that was kept, with one unpaired electron, may be an excited state, and that charge more stable than it seems.", "These further numbers aren't settled. States at a charge of −3 and −4 aren't counted, since the whole cell rearranged. If they are counted, then by r²SCAN's own states, at +4, +3, +2, +1, 0, −1, −2, −3 and −4, the uncounted state at a charge of −3 misses being stable by 0.48 eV, and the uncounted state at a charge of −4 misses being stable by 3.33 eV."]}, "run_times": {"this_property": ["Our DFT code, r²SCAN single point (16 atoms, 3×3×3 k-mesh): 25 s on 4 vCPUs (Intel Xeon).", "Our DFT code, HSE06 single point (16 atoms, 48 k-points): 3.5 min on 32 vCPUs (Intel Xeon).", "Our DFT code, r²SCAN single point with band energies (16 atoms, 4×4×4 k-mesh, bands at 4 k-points): 21 s on 16 vCPUs (Intel Xeon).", "Our DFT code, r²SCAN DFPT Γ-point phonons, permittivity and Born charges with their ground state (16 atoms, 4×4×4 k-mesh, further k-points of its own for the field's response): 5.7 min on 16 vCPUs (Intel Xeon).", "pydefect, finite-size charge corrections, 58 runs: 1 to 4 s each on 4 vCPUs, summing to 2.1 min.", "Its runs, timed or not, include those on the perfect crystal, and any on an element, but not those behind its hull of competing phases."]}}